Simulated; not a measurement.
{"formula": "YbFe2Si2", "space_group": "I4/mmm", "property": "relaxed structure and formation energy", "method": {"name": "r²SCAN", "program": "our DFT code", "known_error": "On magnetic metals in our tests, it missed measured formation enthalpies by 0.08 eV per atom and volumes by 2% on average."}, "notes": ["A learned potential took the relaxation's first steps, and DFT finished it. No distortion of lower symmetry was looked for, except any that an order of spins or orbitals brings, so the crystal may be unstable against one.", "The values with spin–orbit coupling rest on a further run, with no atom moved and the spins started along c. All the others leave it out. In our tests on six compounds, our DFT code and VASP differed by 0.01 eV per atom on average in the coupling's effect on the formation energy.", "The hull is built from a list of measured and predicted phases of these elements, in the same method. Most of those were relaxed by a learned potential and then loosely by DFT, which in a few left the potential's cell as it was.", "In our tests the cohesive energies of 22 transition metals missed by 0.4 eV per atom on average, and a compound carries its elements' errors in proportion.", "The states at the Fermi level are averaged over about 0.1 eV.", "The formation energy is relative to fcc Yb, ferromagnetic bcc Fe and diamond Si.", "Our list of phases has no other structure of this formula, so none was compared.", "r²SCAN binds trivalent Yb too weakly, by about 0.6 eV for each Yb atom beyond its usual error, and divalent YbCl₂ by 0.4, in our tests against measurement. It also puts Yb's filled 4f levels too high, which narrows the gap of a compound of divalent Yb or closes it. r²SCAN puts the magnetic metals Cr, Fe and Co too low in energy beside many of their compounds, so one that has been made can seem unstable, most of all where that element is among its competing phases. In our tests, the formation energies of CoSb, Co₂P, Zr₂Co, HfCo₂, FeGe, FeSi and Cr₃Si lay about 0.1 to 0.2 eV per atom above measured ones, but those of Pt's alloys with Cr or Fe (CrPt₃, FePt, FePt₃ and Fe₃Pt) lay about as far below.", "r²SCAN can give a metal moments that are too large, or that the real one lacks, and can choose the wrong order."], "caution": "Some of these results are doubtful; see the notes after them.", "values": {"formation_energy_eV_per_atom": -0.477, "energy_above_hull_meV_per_atom": 0, "cohesive_energy_eV_per_atom": 4.62, "band_gap_eV": 0.0, "states_at_fermi_level_per_eV_per_atom": 0.87, "unenhanced_sommerfeld_coefficient_mJ_per_K2_per_mol_of_atoms": 2.05, "density_g_per_cm3": 7.41, "volume_Å3_per_atom": 15.28, "magnetic_order": "ferromagnetic", "kind_of_order_is_decided_in_this_method": true, "net_moment_μB_per_formula_unit": 4.28, "formation_energy_with_spin_orbit_eV_per_atom": -0.496, "band_gap_with_spin_orbit_eV": 0.0, "states_at_fermi_level_with_spin_orbit_per_eV_per_atom": 1.45, "dimensions_of_bonding": 3, "is_polar": false, "nearest_neighbours_Å": {"Fe–Si": 2.38, "Si–Si": 2.38, "Yb–Si": 2.95}, "neighbours": {"Yb": "8 Si at 2.95 Å and 8 Fe at 3.24 Å", "Fe": "4 Si at 2.38 Å, 4 Fe at 2.70 Å and 4 Yb at 3.24 Å", "Si": "1 Si at 2.38 Å, 4 Fe at 2.38 Å and 4 Yb at 2.95 Å"}, "shortest_distances_of_other_pairs_Å": {"Yb–Yb": 3.82}, "lowest_mixture_of_other_formulas": [{"formula": "Fe3Si", "space_group": "Pm-3n", "share_of_atoms": 0.4, "formation_energy_eV_per_atom": -0.217, "structure_is_from": "our own calculations"}, {"formula": "Yb2Fe3Si5", "space_group": "P4/mnc", "share_of_atoms": 0.333, "formation_energy_eV_per_atom": -0.484, "structure_is_from": "the Materials Project"}, {"formula": "YbSi", "space_group": "Cmcm", "share_of_atoms": 0.267, "formation_energy_eV_per_atom": -0.732, "structure_is_from": "the Materials Project"}], "energy_above_that_mixture_meV_per_atom": -34}, "structure": {"cell": {"a": 3.824, "c": 10.453}, "sites": [["Yb", "2a", 0, 0, 0], ["Fe", "4d", 0, 0.5, 0.25], ["Si", "4e", 0, 0, 0.3861]], "relaxed_in": "r²SCAN", "before_relaxation": {"source": "a calculated one from the Materials Project", "space_group": "I4/mmm", "cell": {"a": 3.979, "c": 9.486}, "sites": [["Yb", "2a", 0, 0, 0], ["Fe", "4d", 0, 0.5, 0.25], ["Si", "4e", 0, 0, 0.3634]]}}, "measured": ["The measured magnetic order of its Yb atoms is antiferromagnetic, at low temperature (quoted by Schubert et al., arXiv:1909.05194, 2019).", "The measured Néel temperature of its Yb atoms is 0.75 K (quoted by Schubert et al., arXiv:1909.05194, 2019).", "A real order can be non-collinear, or repeat over a longer distance than any of the few arrangements that are calculated."], "notes_on_the_results": {"notes": ["The Fe₃Si in the mixture lies 15 meV per atom below a measured form, which is in space group Fm-3m (COD 9015475).", "The relaxed crystal is itself among the listed phases, one from the Materials Project, and the Materials Project or the COD lists a sample in its space group.", "Spin–orbit coupling's change in the states at the Fermi level is so large that it may come from a sharp peak in the density of states, and is then unreliable."]}, "run_times": {"relaxation_and_ground_state": ["Our DFT code, r²SCAN single point, 13 runs: from 6 s (5 atoms, 576 k-points, light settings) to 4.9 min (10 atoms, 588 k-points, spin-polarised) on 4 vCPUs (AMD EPYC), summing to 22 min.", "Our DFT code, r²SCAN single point, 7 runs (spin-polarised): from 26 s (10 atoms, 288 k-points, light settings) to 3.2 min (10 atoms, 750 k-points) on 16 vCPUs (AMD EPYC), summing to 8.3 min.", "Our DFT code, r²SCAN relaxation, 4 runs (5 atoms, 512 k-points): from 16 s (2 steps) to 6.1 min (spin-polarised, 12 steps) on 4 vCPUs (AMD EPYC), summing to 8.2 min.", "Our DFT code, r²SCAN relaxation, 4 runs (10 atoms, spin-polarised): from 79 s (256 k-points, 6 steps) to 13 min (256 k-points, 14 steps) on 16 vCPUs, summing to 20 min.", "Our DFT code, r²SCAN relaxation, with its SCF unconverged (10 atoms, 256 k-points, spin-polarised): 56 s on 16 vCPUs (AMD EPYC).", "Our DFT code, r²SCAN single point with band energies (5 atoms, 1,125 k-points, bands at 284 k-points, spin-polarised): 34 s on 16 vCPUs (AMD EPYC).", "Our DFT code, r²SCAN single point with density of states (5 atoms, 243 k-points, 1,944-point k-mesh for the density of states, spin-polarised): 46 s on 4 vCPUs (AMD EPYC).", "Our DFT code, r²SCAN+SOC single point with density of states (5 atoms, 243 k-points, 1,944-point k-mesh for the density of states): 51 s on 16 vCPUs (AMD EPYC).", "Together these used 10 vCPU-hours."]}}